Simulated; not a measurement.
{"series": "B in the voids of amorphous diborides", "what_changes": "the metal", "about": "These values are gathered from the members' own records, and the series may have further members that aren't given here. A pair of members is compared in the methods that have both. The methods disagree on it if two put it in opposite orders, each by more than any stated margin, and it's otherwise too close to tell if one is within that margin. Signs are counted likewise. A percentage is null where the mean size is within the margin. Agreement between methods doesn't show that they're right.", "quantities": [{"quantity": "the mean solution energy of an extra atom that was put into a void, against its element, in eV", "methods_and_checks": ["Plane-wave PAW DFT, on paths that a learned potential proposed, in cells of 100 to 120 atoms that learned potentials quenched. The other methods are single points on them, and PBEsol's and RPBE's are scaled to their own volumes. This missed its check. It rests on three loose measurements of Cu's activation energy, with a mark of 25% on average. The last probably includes the energy of solution, and our mean top over the element is 58% under it. We found no value that we could use for amorphous Ta–N, Ta–Si–N, Ti–Si–N, W–N or a carbide. In 32 scored cases in metallic glasses the same barrier was on average 53% off, and too low in all. So these single hops' barriers and rates shouldn't be taken for those of long-range diffusion. No solution energy was checked. Sites differ, so in nitrides and carbides a case's mean solution energy has a standard error of about 0.24 eV (34% of its typical size), and its mean barrier one of 0.23 eV (18%). In other hosts those are 0.16 eV (26%) and 0.18 eV (16%)."], "members": [{"member": "amorphous TiB₂", "note": "Its record has doubts on 4 of 6 places.", "r²SCAN": -0.29, "PBEsol": -0.47, "RPBE": -0.27}, {"member": "amorphous ZrB₂", "r²SCAN": -0.28, "PBEsol": -0.54, "RPBE": -0.31}, {"member": "amorphous TaB₂", "r²SCAN": 0.45, "PBEsol": 0.2, "RPBE": 0.38}], "agreement": {"margin": 0.05, "all methods": {"on_each_member's_sign": {"agree": 3, "disagree": 0}, "on_each_pair's_order": {"agree": 2, "disagree": 0, "too_close_to_tell": 1}}, "PBEsol against r²SCAN": {"on_each_member's_sign": {"agree": 3, "disagree": 0}, "on_each_pair's_order": {"agree": 2, "disagree": 0, "too_close_to_tell": 1}, "mean_difference": -0.23, "mean_absolute_difference_as_percent_of_the_mean_size": 67.6, "mean_absolute_difference_in_changes_between_members_as_percent_of_their_mean_size": 10.8}, "RPBE against r²SCAN": {"on_each_member's_sign": {"agree": 3, "disagree": 0}, "on_each_pair's_order": {"agree": 2, "disagree": 0, "too_close_to_tell": 1}, "mean_difference": -0.0267, "mean_absolute_difference_as_percent_of_the_mean_size": 11.8, "mean_absolute_difference_in_changes_between_members_as_percent_of_their_mean_size": 12.2}}}, {"quantity": "the mean barrier of the lowest single hop that was found from where it came to rest, in eV", "methods_and_checks": ["Plane-wave PAW DFT, on paths that a learned potential proposed, in cells of 100 to 120 atoms that learned potentials quenched. The other methods are single points on them, and PBEsol's and RPBE's are scaled to their own volumes. This missed its check. It rests on three loose measurements of Cu's activation energy, with a mark of 25% on average. The last probably includes the energy of solution, and our mean top over the element is 58% under it. We found no value that we could use for amorphous Ta–N, Ta–Si–N, Ti–Si–N, W–N or a carbide. In 32 scored cases in metallic glasses the same barrier was on average 53% off, and too low in all. So these single hops' barriers and rates shouldn't be taken for those of long-range diffusion. No solution energy was checked. Sites differ, so in nitrides and carbides a case's mean solution energy has a standard error of about 0.24 eV (34% of its typical size), and its mean barrier one of 0.23 eV (18%). In other hosts those are 0.16 eV (26%) and 0.18 eV (16%)."], "members": [{"member": "amorphous TiB₂", "note": "Its record has doubts on 4 of 6 places.", "r²SCAN": 1.24, "PBEsol": 1.22, "RPBE": 1.18}, {"member": "amorphous ZrB₂", "r²SCAN": 1.16, "PBEsol": 1.28, "RPBE": 1.12}, {"member": "amorphous TaB₂", "r²SCAN": 0.99, "PBEsol": 0.96, "RPBE": 0.92}], "agreement": {"margin": 0.05, "all methods": {"on_each_member's_sign": {"agree": 3, "disagree": 0}, "on_each_pair's_order": {"agree": 2, "disagree": 1}}, "PBEsol against r²SCAN": {"on_each_member's_sign": {"agree": 3, "disagree": 0}, "on_each_pair's_order": {"agree": 2, "disagree": 1}, "mean_difference": 0.0233, "mean_absolute_difference_as_percent_of_the_mean_size": 5.0, "mean_absolute_difference_in_changes_between_members_as_percent_of_their_mean_size": 60.0}, "RPBE against r²SCAN": {"on_each_member's_sign": {"agree": 3, "disagree": 0}, "on_each_pair's_order": {"agree": 3, "disagree": 0}, "mean_difference": -0.0567, "mean_absolute_difference_as_percent_of_the_mean_size": 5.0, "mean_absolute_difference_in_changes_between_members_as_percent_of_their_mean_size": 12.0}}}, {"quantity": "the mean energy at that hop's top, against the guest's element, in eV", "methods_and_checks": ["Plane-wave PAW DFT, on paths that a learned potential proposed, in cells of 100 to 120 atoms that learned potentials quenched. The other methods are single points on them, and PBEsol's and RPBE's are scaled to their own volumes. This missed its check. It rests on three loose measurements of Cu's activation energy, with a mark of 25% on average. The last probably includes the energy of solution, and our mean top over the element is 58% under it. We found no value that we could use for amorphous Ta–N, Ta–Si–N, Ti–Si–N, W–N or a carbide. In 32 scored cases in metallic glasses the same barrier was on average 53% off, and too low in all. So these single hops' barriers and rates shouldn't be taken for those of long-range diffusion. No solution energy was checked. Sites differ, so in nitrides and carbides a case's mean solution energy has a standard error of about 0.24 eV (34% of its typical size), and its mean barrier one of 0.23 eV (18%). In other hosts those are 0.16 eV (26%) and 0.18 eV (16%)."], "members": [{"member": "amorphous TiB₂", "note": "Its record has doubts on 4 of 6 places.", "r²SCAN": 0.96, "PBEsol": 0.75, "RPBE": 0.91}, {"member": "amorphous ZrB₂", "r²SCAN": 0.88, "PBEsol": 0.74, "RPBE": 0.81}, {"member": "amorphous TaB₂", "r²SCAN": 1.45, "PBEsol": 1.16, "RPBE": 1.3}], "agreement": {"margin": 0.05, "all methods": {"on_each_member's_sign": {"agree": 3, "disagree": 0}, "on_each_pair's_order": {"agree": 2, "disagree": 0, "too_close_to_tell": 1}}, "PBEsol against r²SCAN": {"on_each_member's_sign": {"agree": 3, "disagree": 0}, "on_each_pair's_order": {"agree": 2, "disagree": 0, "too_close_to_tell": 1}, "mean_difference": -0.213, "mean_absolute_difference_as_percent_of_the_mean_size": 19.5, "mean_absolute_difference_in_changes_between_members_as_percent_of_their_mean_size": 26.3}, "RPBE against r²SCAN": {"on_each_member's_sign": {"agree": 3, "disagree": 0}, "on_each_pair's_order": {"agree": 3, "disagree": 0}, "mean_difference": -0.09, "mean_absolute_difference_as_percent_of_the_mean_size": 8.2, "mean_absolute_difference_in_changes_between_members_as_percent_of_their_mean_size": 17.5}}}]}